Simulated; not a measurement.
{"formula": "Y2Au2Pb", "space_group": "P4_2/mnm", "property": "electric field gradients and quadrupole couplings", "method": {"name": "r²SCAN", "program": "dft", "known_error": "These runs use's own PAW data, which differ from the ground state's."}, "notes": ["The gradients are for atoms at rest. Vzz is the tensor's principal value of largest size. A coupling is the size of eQVzz/h, for the isotope's tabulated quadrupole moment Q (Stone, IAEA, INDC(NDS)-0833, 2021). A site's number counts its element's sites in the structure's order.", "Spin–orbit coupling is left out, which can move the gradients at and beside Au and Pb. In our tests it moved some heavy elements' by next to nothing, and Bi's in Bi₂Se₃ by over half.", "We haven't compared a gradient at Pb with measurement, so the known error doesn't cover it."], "caution": "Some of these results are doubtful; see the notes after them.", "structure": {"cell": {"a": 7.992, "c": 7.488}, "sites": [["Y", "4f", 0.1573, 0.1573, 0], ["Y", "4g", 0.3178, 0.6822, 0], ["Au", "8j", 0.3742, 0.3742, 0.2219], ["Pb", "4d", 0, 0.5, 0.25]], "relaxed_in": "r²SCAN", "starting_structure": "a calculated one from the Materials Cloud three-dimensional crystals database, as copied in the data set Massive Atomic Diversity"}, "values": {"sites": {"Y1": {"Vzz_1e21_V_per_m2": 6.11, "asymmetry": 0.93}, "Y2": {"Vzz_1e21_V_per_m2": -6.81, "asymmetry": 0.79}, "Au": {"Vzz_1e21_V_per_m2": 11.0, "asymmetry": 0.79, "Vzz_axis": "at right angles to c", "isotope": "197Au", "quadrupole_coupling_size_MHz": 146, "highest_NQR_line_MHz": 79.9}, "Pb": {"Vzz_1e21_V_per_m2": 8.98, "asymmetry": 0.0}}}, "ground_state": {"method": "r²SCAN", "program": "dft", "energy_above_hull_meV_per_atom": 3, "magnetic_order": "none"}, "notes_on_the_results": {"notes": ["By Löwdin's projections in the DFT code, Au's d orbitals hold 9.58 electrons, and dxy + dx²−y² − (dxz + dyz)/2 − dz² is −0.01, with z along the axis of Vzz. These counts move charge from anions to cations, so they compare only between sites with like neighbours, and to about 0.03 electron. A positive imbalance makes Vzz more positive, but uneven p orbitals, which aren't counted, often outweigh it.", "The gradient at Au is less sure than the known error says. Those of linear gold(I) were 11 to 38% too small, and those of square-planar gold(III) up to 1.9 mm/s off, most of all where the measured one is near zero.", "At Y1, Y2 and Pb, a coarser mesh of k-points may change the gradient by up to a quarter, or by 0.04 × 10²¹ V/m² where it is small.", "Where the asymmetry is near 1, Vzz's sign and axis say little."]}, "run_times": {"this_property": ["r²SCAN single point with electric field gradients (20 atoms, 384 k-points): 89 s on 4 vCPUs (Intel Xeon).", "r²SCAN single point with electric field gradients on a coarser k-mesh as a check (20 atoms, 200 k-points): 63 s on 4 vCPUs (Intel Xeon).", "r²SCAN single point (20 atoms, 200 k-points): 22 s on 16 vCPUs (AMD EPYC).", "Together these used 16 vCPU-minutes."]}}